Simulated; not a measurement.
{"formula": "CaCo2Ge2", "space_group": "I4/mmm", "property": "phonon-limited electrical resistivity", "method": {"name": "An attempt at harmonic phonons and their coupling to the electrons by linear response in r²SCAN, without spin–orbit coupling, and then at the Boltzmann equation, whose result our own script scales to the converged plasma energy", "program": "dft", "known_error": "In our tests it gave 0.35 to 1.6 times the measured resistivities of 37 compounds, and typically 0.85 times."}, "caution": "Some of these results are doubtful; see the notes after them.", "values": {"resistivity_300K_microohm_cm": null}, "structure": {"cell": {"a": 3.946, "c": 10.279}, "sites": [["Ca", "2a", 0, 0, 0], ["Co", "4d", 0, 0.5, 0.25], ["Ge", "4e", 0, 0, 0.368]], "relaxed_in": "r²SCAN", "starting_structure": "a calculated one from the Materials Project"}, "ground_state": {"method": "r²SCAN", "program": "dft", "energy_above_hull_meV_per_atom": 0, "magnetic_order": "antiferromagnetic", "kind_of_order_is_decided_in_this_method": false}, "notes_on_the_results": {"notes": ["No value is given. The ground state has moments, which a run in PBEsol didn't keep, and this calculation is of the crystal without them.", "The run's numbers follow all the same. They may be far off.", "The DFT code relaxed the crystal again in r²SCAN, where its volume is 0.4% smaller. Linear response gave its harmonic phonons and their coupling to the electrons, on a mesh that stands for a supercell 11 Å wide. The electrons' smearing of 0.4 eV, with which the phonons were calculated, can hide a weak charge-density wave. For the sums over the Fermi surface, the phonons and their coupling were interpolated onto a much denser mesh.", "By the Boltzmann equation, phonons give a perfect crystal 13.3 μΩ cm at 300 K, as the inverse of its mean conductivity. It is 17.4 in the plane of a and b, and 9.02 along c.", "Carriers, in r²SCAN: a plasma energy of 3.81 eV, 0.32 states per eV per atom at the Fermi level, and a root mean square speed of 0.53 × 10⁶ m/s. The plasma energy is a root mean square over directions. It is 3.36 in the plane of a and b, and 4.58 along c. The density of states is averaged over much less than 0.1 eV, and a mean over that range differs from it.", "Scattering: λ = 0.17, and λ_tr = 0.17 with each collision counted by how much it turns the current. Half of λ_tr comes from phonons under 17.0 meV. The lifetime, by Drude's formula, is 25.4 fs.", "In μΩ cm, the resistivity is 1207 λ_tr over the square of the plasma energy in eV, times 0.94 for how fully 300 K excites the phonons, and times 0.99 for the rest: the current favours the states that scatter least, and the bands change within kT of the Fermi level. With only the temperature and the phonons' excitation changed, as in Ziman's formula, it rises by 0.371% per K at 300 K, and falls to 1.85 μΩ cm at 77 K, where that formula errs high. Half of the resistivity at 77 K comes from phonons under 14.5 meV.", "The mean free path, weighted by the current, is 14.2 nm. A square wire 8 nm wide along c, the best of three directions at right angles, would have 21.0 μΩ cm, if its walls scatter every electron diffusely. Wires in other directions may differ: in our two tests on cubic metals, they gave up to 7% more in NiAl, and about twice as much in ReO₃.", "By Drude's formula, the resistivity is scaled from the plasma energy on the Fermi surface's mesh to the converged one. The mean free path isn't scaled, and its change with the mesh isn't given. With an eighth of the points on the mesh for the Fermi surface, the resistivity comes out 1% lower, and the wire's differs by 1%. The full mesh's density of states is within 3% of the converged one. The phonons' own mesh wasn't refined. At q = (0.5, 0, 0.5) in the reciprocal axes of the cell that is given, where a distortion would double the primitive cell, the phonons are merely interpolated, so an instability there could be missed.", "The remaining notes are on the crystal's structure and ground state.", "The magnetic order is undecided, since the lowest states are too close to rank with confidence. DFT often gives a metal weak moments that the real one lacks, so this one's may not be real."]}, "run_times": {"this_property": ["r²SCAN single point, 2 runs (5 atoms): 5 s (128 k-points) and 9 s (1,125 k-points) on 4 vCPUs (AMD EPYC).", "r²SCAN relaxation (5 atoms, 512 k-points, 5 steps): 11 s on 4 vCPUs (AMD EPYC).", "r²SCAN DFPT electron–phonon coupling with its ground state, Boltzmann resistivity and Eliashberg equations (5 atoms, 432 k-points, 16-point q-mesh, 8,192-point fine k- and q-mesh): 35 min on 16 vCPUs (AMD EPYC).", "Together these used 9.3 vCPU-hours."]}}